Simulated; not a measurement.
{"material": "GaN with Er on 8.33% of the cation sites, stress-free", "series": ["GaN with 4 X on cation sites, in a cell of 48 formula units, stress-free: the element X changes", "GaN with n Er on cation sites, in a cell of 48 formula units, stress-free: the number n changes"], "method": "Plane-wave PAW DFT in our DFT code, with static nuclei, in a neutral periodic cell of 48 formula units, Ga44Er4N48. Structures were searched with the learned potential PET-MAD, which also proposed the steps, and relaxed on r²SCAN+rVV10's forces at the k-point (¼, ¼, ¼). Values in r²SCAN, PBEsol and LDA are each relaxed again in that functional, on its own lattice, and HSE06's are single points on the r²SCAN+rVV10 structures. Energies, gaps and charges are taken on four k-points that include Γ, after a search for lower electronic states, which also tries spin in the main method, and in the others if the gap is narrow. A gap is between the last filled and the first empty level there, a defect's included. The smooth cutoff is centred at 570 eV, or 510 eV in HSE06. The cell's size and c/a are free, and it keeps its hexagonal shape. The cations are in one fixed quasi-random arrangement. The 4f shell of Er is held in the core. Coordinations are Hoppe's effective ones, with their weighted bond lengths. The dopants' and vacancies' sites aren't searched again in the reversed state, so it can differ in energy. Uniform reversal is a climbing elastic band on which the columns of atoms along c are held in step. The atoms are otherwise free. A barrier is its top over the starting state. That top wasn't tested for a second unstable direction, so a lower way may lie beside it. The polarisation is half the charge that a reversal moves along c, by Berry phases. Those phases, and the images' and the reversed state's energies, are at (¼, ¼, ¼). The steepest slope is the field along c at which the band's own path would run downhill throughout. Nothing is relaxed in a field, so it only estimates the intrinsic coercive field. Real films switch by nuclei and moving walls, at lower fields. The free path holds no atoms, and its barrier depends on the cell's size. It was searched with PET-MAD, on which its way between the saddles rests. The other methods have only the saddle that is highest in the main one.", "known_errors": ["The checks against measurements give mean differences, for r²SCAN+rVV10 unless another method is named. Our marks were set beforehand. A value's is in brackets, and changes between compositions or stresses have to be within 50% of their size, with 80% going the right way.", "The polarisation, against the remanent one of AlScN, AlBN, AlYN, AlGdN, GaScN and ZnMgO films: 7% off on 15 values (mark 10%); the changes are 37% off; 6 of 6 go the right way. This met our marks.", "The steepest slope of a uniform reversal's energy against its polarisation, in stress-free cells, against alloy films' coercive fields: 4.0 times as large on 9 values (mark 50%). This missed our marks. In clamped AlScN it's 6 times. Films switch by nuclei and moving walls.", "That slope's relative changes, against those of coercive fields: the changes are 39% off; 12 of 14 go the right way. This met our marks.", "Barriers have no measured values. Other dopants weren't checked, nor the effects of vacancies.", "VASP's r²SCAN+rVV10 differs by 1% on 6 barriers (of 228 meV per formula unit on average).", "In undoped crystals, on 24 barriers (of 409 meV per formula unit on average), the differences from the RPA are 3% for r²SCAN+rVV10, 4% for r²SCAN, 8% for PBEsol, 4% for LDA and 2% for HSE06.", "The free path is searched twice, the second time harder, and the lower sound one is kept. ", "Our DFT code warns that the Berry phases' mesh is coarse, but 2×2×4 k-points changed 7 polarisations by 0.2% at most.", "Another quasi-random arrangement of the dopants changed 12 uniform barriers by 4% on average, and 19 meV per formula unit at most."], "starting_state": {"r²SCAN+rVV10": {"a_A": 3.228, "c_A": 5.209, "c_over_a": 1.614, "mean_u": 0.3792, "least_and_most_buckling_of_a_column_A": [0.5, 0.68], "volume_per_cation_site_A3": 23.5, "by_element": {"Ga": {"coordination": 4.0, "bond_A": 1.951, "bader_charge_e": 1.66}, "Er": {"coordination": 4.0, "bond_A": 2.182, "bader_charge_e": 1.93}, "N": {"coordination": 3.9, "bond_A": 1.96, "bader_charge_e": -1.68}}}, "gap_eV": {"r²SCAN+rVV10": 2.37, "HSE06": 3.23}}, "uniform_reversal": {"by the layered hexagonal structure": {"motion": "Each buckled layer flattens, and buckles the other way.", "barrier_meV_per_formula_unit": {"r²SCAN+rVV10": 417.1, "r²SCAN": 423.7, "PBEsol": 393.6, "LDA": 408.4, "HSE06": 419.8}, "polarisation_uC_per_cm2": {"r²SCAN+rVV10": 127.8, "r²SCAN": 127.3, "PBEsol": 127.6, "LDA": 130.2}, "steepest_slope_as_a_field_there_and_back_MV_per_cm": {"r²SCAN+rVV10": [36.1, 36.1], "r²SCAN": [35.3, 35.3], "PBEsol": [34.6, 34.7], "LDA": [36.2, 36.3]}, "reversed_state's_energy_meV_per_formula_unit": {"r²SCAN+rVV10": 0.2, "r²SCAN": 0.2, "PBEsol": 0.2, "LDA": 0.2}, "r²SCAN+rVV10": {"anions'_mean_travel_against_the_cations_A": 1.259, "effective_charge_of_an_anion_over_that_travel_e": -2.98, "images": {"charge_switched_uC_per_cm2": [0.0, 6.5, 17.0, 34.4, 60.3, 92.4, 127.8, 163.2, 195.3, 221.2, 238.6, 249.1, 255.7], "energy_meV_per_formula_unit": [0.0, 18.9, 73.9, 161.3, 274.0, 375.9, 417.5, 376.2, 274.5, 161.8, 74.3, 19.3, 0.2], "largest_force_left_eV_per_A": 0.06}}, "top": {"r²SCAN+rVV10": {"a_A": 3.36, "c_A": 4.702, "c_over_a": 1.399, "mean_u": 0.5, "least_and_most_buckling_of_a_column_A": [-0.01, 0.01], "volume_per_cation_site_A3": 22.99, "by_element": {"Ga": {"coordination": 3.6, "bond_A": 1.953, "bader_charge_e": 1.69}, "Er": {"coordination": 4.6, "bond_A": 2.213, "bader_charge_e": 1.94}, "N": {"coordination": 3.5, "bond_A": 1.963, "bader_charge_e": -1.71}}}, "gap_eV": {"r²SCAN+rVV10": 1.77, "HSE06": 2.57}}}}, "lowest_free_path_found": {"search": "PET-MAD relaxed 10 paths, towards 1 reversed state. The one that was kept, by its r²SCAN+rVV10 top, began as the route by the layered hexagonal structure, taken by single columns. It has 20 high summits in PET-MAD, of which r²SCAN+rVV10 refined 1.", "barrier_meV_per_formula_unit": {"r²SCAN+rVV10": 104.1, "r²SCAN": 97.8, "PBEsol": 97.6, "LDA": 105.0, "HSE06": 94.0}, "r²SCAN+rVV10": {"barrier_eV_per_cell": 5.0, "barrier_over_the_lowest_uniform_one": 0.25, "columns_at_the_top": {"under a fifth of the way": 10, "on their way": 1, "over four fifths of the way": 13}}, "top": {"r²SCAN+rVV10": {"a_A": 3.235, "c_A": 5.313, "c_over_a": 1.642, "mean_u": 0.5149, "least_and_most_buckling_of_a_column_A": [-0.71, 0.72], "volume_per_cation_site_A3": 24.08, "by_element": {"Ga": {"coordination": 3.9, "bond_A": 1.947, "bader_charge_e": 1.66}, "Er": {"coordination": 4.0, "bond_A": 2.193, "bader_charge_e": 1.95}, "N": {"coordination": 3.8, "bond_A": 1.955, "bader_charge_e": -1.68}}}, "gap_eV": {"r²SCAN+rVV10": 2.14, "HSE06": 3.0}}}, "changes": {"from": "GaN, stress-free", "the barrier to uniform reversal by the layered hexagonal structure, in meV per formula unit": {"r²SCAN+rVV10": -73.1, "r²SCAN": -71.7, "PBEsol": -74.5, "LDA": -78.6, "HSE06": -69.9, "methods_agree_on_the_sign": "yes"}, "the barrier on the lowest free path found, in meV per formula unit": {"r²SCAN+rVV10": -22.1, "r²SCAN": -22.2, "PBEsol": -20.9, "LDA": -21.6, "HSE06": -22.4, "methods_agree_on_the_sign": "yes"}, "the polarisation that reverses by the layered hexagonal structure, in μC/cm²": {"r²SCAN+rVV10": -6.4, "r²SCAN": -6.2, "PBEsol": -6.1, "LDA": -6.4, "methods_agree_on_the_sign": "yes"}}, "r²SCAN+rVV10_structure_at_the_top_by_the_layered_hexagonal_structure": {"cell_A": [[10.081, 0.0, 0.0], [0.0, 11.641, 0.0], [0.0, 0.0, 9.404]], "fractional_positions": {"Ga": "0.0004 0.0018 0.9696; 0.1659 0.2510 0.9690; 0.0019 0.1672 0.2167; 0.1625 0.4169 0.2138; 0.9931 0.0012 0.4698; 0.1597 0.2518 0.4701; 0.9998 0.1676 0.7231; 0.1612 0.4175 0.7231; 0.9993 0.4999 0.9706; 0.1646 0.7506 0.9677; 0.0034 0.6667 0.2164; 0.1626 0.9159 0.2147; 0.9912 0.4989 0.4683; 0.1577 0.7518 0.4711; 0.9994 0.6650 0.7231; 0.1611 0.9163 0.7243; 0.3315 0.9997 0.9692; 0.5006 0.2444 0.9729; 0.3299 0.1690 0.2152; 0.5008 0.4095 0.2168; 0.5058 0.2472 0.4680; 0.3303 0.1635 0.7249; 0.3312 0.5019 0.9704; 0.4986 0.7520 0.9647; 0.3287 0.6729 0.2136; 0.4983 0.9215 0.2139; 0.5043 0.7533 0.4756; 0.3287 0.6732 0.7238; 0.5032 0.9169 0.7255; 0.6686 0.9990 0.9707; 0.8339 0.2482 0.9702; 0.6685 0.1643 0.2171; 0.8359 0.4093 0.2153; 0.6744 0.9988 0.4693; 0.8335 0.2482 0.4698; 0.6708 0.1591 0.7231; 0.8390 0.4152 0.7247; 0.6708 0.4984 0.9710; 0.8369 0.7520 0.9683; 0.8385 0.9211 0.2160; 0.6743 0.4971 0.4705; 0.8371 0.7519 0.4723; 0.6726 0.6705 0.7227; 0.8367 0.9171 0.7241", "Er": "0.3317 0.9998 0.4701; 0.5041 0.4128 0.7261; 0.3288 0.5043 0.4634; 0.6671 0.6673 0.2191", "N": "0.0015 0.0047 0.2120; 0.1649 0.2509 0.2132; 0.9990 0.1644 0.4754; 0.1451 0.4113 0.4619; 0.9998 0.0019 0.7275; 0.1668 0.2518 0.7258; 0.9996 0.1680 0.9643; 0.1666 0.4174 0.9760; 0.9965 0.5015 0.2117; 0.1642 0.7500 0.2126; 0.9986 0.6622 0.4749; 0.1446 0.9111 0.4651; 0.0000 0.4993 0.7272; 0.1621 0.7528 0.7263; 0.9989 0.6663 0.9647; 0.1659 0.9169 0.9740; 0.3306 0.0025 0.2158; 0.4988 0.2446 0.2143; 0.3313 0.1860 0.4705; 0.5165 0.4100 0.4683; 0.3293 0.9962 0.7238; 0.5024 0.2277 0.7257; 0.3311 0.1657 0.9696; 0.4987 0.4149 0.9733; 0.3344 0.5022 0.2146; 0.4840 0.7610 0.2136; 0.3314 0.6899 0.4719; 0.5199 0.9128 0.4759; 0.3179 0.5084 0.7212; 0.5015 0.7492 0.7264; 0.3323 0.6679 0.9665; 0.4992 0.9189 0.9634; 0.6677 0.9979 0.2116; 0.8365 0.2454 0.2233; 0.6690 0.1625 0.4637; 0.8334 0.4133 0.4694; 0.6716 0.9965 0.7286; 0.8315 0.2490 0.7167; 0.6695 0.1657 0.9764; 0.8356 0.4127 0.9706; 0.6684 0.4818 0.2121; 0.8516 0.7597 0.2246; 0.6683 0.6641 0.4742; 0.8343 0.9171 0.4698; 0.6863 0.5086 0.7286; 0.8370 0.7533 0.7158; 0.6690 0.6687 0.9669; 0.8354 0.9163 0.9703"}}, "run_times": ["one route's r²SCAN+rVV10 relaxations and elastic bands in our DFT code, with starts and steps from PET-MAD (96 atoms): 999 s on 4 vCPUs (AMD EPYC).", "a search for paths with PET-MAD, and its r²SCAN+rVV10 saddles in our DFT code (96 atoms): 2,193 s on 8 vCPUs (AMD EPYC).", "a search for paths with PET-MAD, and its r²SCAN+rVV10 saddles in our DFT code (96 atoms): 3,943 s on 16 vCPUs (AMD EPYC).", "r²SCAN+rVV10 single points in our DFT code, with a search for lower electronic states and Bader charges (96 atoms): 491 s on 16 vCPUs (AMD EPYC).", "the phases, bands and saddle relaxed again in r²SCAN, in our DFT code, with steps from PET-MAD (96 atoms): 777 s on 8 vCPUs (AMD EPYC).", "r²SCAN single points in our DFT code, with a search for lower electronic states (96 atoms): 220 s on 16 vCPUs (AMD EPYC).", "the phases, bands and saddle relaxed again in PBEsol, in our DFT code, with steps from PET-MAD (96 atoms): 434 s on 8 vCPUs (AMD EPYC).", "PBEsol single points in our DFT code, with a search for lower electronic states (96 atoms): 213 s on 16 vCPUs (AMD EPYC).", "the phases, bands and saddle relaxed again in LDA, in our DFT code, with steps from PET-MAD (96 atoms): 532 s on 8 vCPUs (AMD EPYC).", "LDA single points in our DFT code, with a search for lower electronic states (96 atoms): 211 s on 16 vCPUs (AMD EPYC).", "HSE06 single points in our DFT code, with a search for lower electronic states (96 atoms): 55 s on one H200.", "r²SCAN+rVV10 single points in our DFT code, with a search for lower electronic states and Berry phases (96 atoms): 316 s on 8 vCPUs (AMD EPYC).", "r²SCAN single points in our DFT code, with a search for lower electronic states and Berry phases (96 atoms): 271 s on 16 vCPUs (AMD EPYC).", "PBEsol single points in our DFT code, with a search for lower electronic states and Berry phases (96 atoms): 244 s on 16 vCPUs (AMD EPYC).", "LDA single points in our DFT code, with a search for lower electronic states and Berry phases (96 atoms): 214 s on 16 vCPUs (AMD EPYC)."]}